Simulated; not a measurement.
{"material": "amorphous Nb₀.₇Ba₀.₃O₂.₀₅ on Ge", "family": "amorphous insulators on silicon, germanium and other cubic channels", "design": {"channel": "Ge", "host": "Nb", "guest": "Ba", "share": 0.3, "nitrogen": 0}, "what": "one cell of amorphous Nb₀.₇Ba₀.₃O₂.₀₅", "formula": "Ba10Nb22O65", "method": "Quenched from the melt with the learned potential PET-MAD, which also gave the vibrations, and relaxed with its cell in r²SCAN (our DFT code). The gap with vibrations is from one snapshot, so its difference from the gap at rest is noisy. A gap is at Γ. It passes over one filled level for every 20 anions, and up to as many empty ones that are spread over fewer than ten atoms. The number of empty levels that are passed over is 0 in r²SCAN, 0 in HSE06, and in dielectric-dependent PBE0 0 at rest and 2 in the snapshot. So those four gaps may not all end on the same level. With no empty level passed over in each, and the same filled ones, the gaps would be 3.44, 4.48, 5.30 and 4.57 eV. Our DFT code is version 0.2.0, and VASP is version 6.6.1, in our patched build r10. PET-MAD gives forces in two ways, as the gradient of its energy and by a quicker direct prediction, which needn't agree with it. This cell was quenched with the gradient, and the glasses in the method's own check against measurements with the direct forces. The optical permittivity is from r²SCAN in VASP.", "check_against_measurements": {"summary": "This method failed its check, against internal photoemission from one group on 12 channels and photoemission from seven groups on silicon. Between channels, a change in the insulator's conduction edge over the channel's valence edge was 0.68 eV off (root mean square), where 0.5 was allowed and predicting no change gives 0.70. A change of insulator was 0.69 eV off for electrons, against 0.64, and 0.87 for holes, against 0.92. Without silica, both were about twice as far off as predicting no change. Against internal photoemission, the conduction edges of insulators other than silica lay 0.5 eV too low on silicon, on average, and 0.5 eV too high on germanium. Barriers for holes were 0.7 eV too high on average, and Al₂O₃'s and HfO₂'s on silicon 0.9 to 2.3 eV too high. Nine of the alloy channels weren't compared, SiGe among them. The channel's gap, which the barrier for electrons subtracts, is unchecked, as are the density, the permittivity and the bonds.", "properties": {}}, "caveats": ["By our own rule, a cell is partly crystallised if its cations' strongest Bragg peak is over half a perfect crystal's. Glassy ones have 0.15 to 0.4 of it, and some lie between.", "The hybrid's gaps of these glasses can miss those of real films by about 2 eV either way. Silica's is 9.9 eV against a measured 8.9 (Afanas'ev and Stesmans, 2000)."], "quench_ps": 14.4, "partly_crystallised": false, "density_g_cm3": 4.721, "optical_permittivity_zz": 3.893, "gap_ev": {"r2scan": 3.443, "hse06": 4.475, "dielectric_dependent_pbe0": 5.304, "dielectric_dependent_pbe0_with_vibrations": 4.742}, "cations": {"Ba": {"anions_around": 7.0, "median_bond_angstrom": 2.792}, "Nb": {"anions_around": 5.5, "median_bond_angstrom": 1.955}}, "largest_force_left_ev_angstrom": 0.066, "structure_from_learned_potential": {"lattice_angstrom": [[11.833, 0.0, 0.0], [0.0, 11.833, 0.0], [0.0, 0.0, 11.833]], "sites_fractional": [["Nb", 0.11, 0.3541, 0.2596], ["O", 0.0897, 0.0167, 0.8753], ["Nb", 0.297, 0.4501, 0.5039], ["O", 0.5096, 0.0531, 0.4076], ["O", 0.508, 0.4649, 0.1104], ["O", 0.8954, 0.1839, 0.205], ["Ba", 0.3143, 0.5947, 0.0895], ["Ba", 0.0665, 0.5715, 0.7441], ["Nb", 0.0099, 0.0744, 0.1944], ["Nb", 0.3301, 0.7155, 0.367], ["Nb", 0.6773, 0.5436, 0.4455], ["Nb", 0.7926, 0.9646, 0.9914], ["Nb", 0.2715, 0.7943, 0.6514], ["O", 0.3084, 0.081, 0.8123], ["O", 0.9902, 0.3811, 0.1334], ["O", 0.9761, 0.3659, 0.6329], ["O", 0.4377, 0.7678, 0.5694], ["O", 0.3174, 0.6582, 0.7191], ["Ba", 0.3451, 0.0529, 0.226], ["O", 0.9025, 0.6957, 0.1685], ["O", 0.3692, 0.5847, 0.4638], ["O", 0.4638, 0.742, 0.0117], ["O", 0.2009, 0.4604, 0.6184], ["O", 0.7261, 0.4588, 0.1381], ["O", 0.5577, 0.9574, 0.628], ["O", 0.3956, 0.8638, 0.7891], ["Nb", 0.4756, 0.623, 0.6694], ["O", 0.6158, 0.6246, 0.5653], ["O", 0.3677, 0.1443, 0.0151], ["Nb", 0.113, 0.3984, 0.9814], ["O", 0.8728, 0.8904, 0.4842], ["O", 0.1151, 0.2019, 0.2644], ["O", 0.7244, 0.8345, 0.0243], ["O", 0.4355, 0.6824, 0.2617], ["O", 0.9042, 0.1398, 0.4976], ["Nb", 0.2474, 0.0946, 0.553], ["O", 0.9271, 0.7632, 0.7248], ["O", 0.5005, 0.9733, 0.081], ["O", 0.7684, 0.4273, 0.5064], ["O", 0.984, 0.3995, 0.3586], ["Nb", 0.9298, 0.4338, 0.5068], ["O", 0.6904, 0.0806, 0.0045], ["O", 0.5791, 0.4909, 0.336], ["O", 0.3014, 0.1513, 0.4207], ["Ba", 0.3355, 0.3098, 0.77], ["O", 0.9968, 0.9881, 0.3196], ["O", 0.2079, 0.7488, 0.5189], ["Ba", 0.6561, 0.4569, 0.9217], ["O", 0.2055, 0.6906, 0.2813], ["O", 0.2114, 0.4134, 0.373], ["Nb", 0.528, 0.1482, 0.9905], ["O", 0.8489, 0.9616, 0.8421], ["O", 0.5258, 0.0133, 0.868], ["O", 0.9897, 0.8018, 0.9447], ["O", 0.6196, 0.8437, 0.4237], ["O", 0.5655, 0.6361, 0.7898], ["O", 0.3681, 0.875, 0.3762], ["Nb", 0.2116, 0.0775, 0.9509], ["O", 0.4133, 0.1358, 0.6202], ["O", 0.4801, 0.2823, 0.3179], ["O", 0.8037, 0.2919, 0.9999], ["O", 0.2013, 0.4009, 0.1387], ["Nb", 0.9444, 0.6659, 0.024], ["O", 0.1535, 0.2336, 0.9445], ["Nb", 0.8317, 0.3333, 0.1402], ["Nb", 0.4967, 0.9033, 0.4816], ["Nb", 0.4372, 0.01, 0.7327], ["O", 0.2886, 0.9237, 0.9952], ["Ba", 0.7343, 0.8097, 0.6379], ["O", 0.9828, 0.9914, 0.6718], ["O", 0.3237, 0.9495, 0.6062], ["Ba", 0.6492, 0.6845, 0.1695], ["O", 0.9144, 0.9892, 0.0938], ["Ba", 0.9924, 0.7315, 0.3655], ["O", 0.136, 0.9965, 0.4927], ["Ba", 0.9806, 0.1998, 0.7729], ["O", 0.2308, 0.4584, 0.9037], ["O", 0.0016, 0.3979, 0.8765], ["Nb", 0.9962, 0.8771, 0.7991], ["O", 0.5619, 0.238, 0.1158], ["O", 0.62, 0.2295, 0.5061], ["O", 0.1456, 0.8222, 0.7461], ["O", 0.0735, 0.5719, 0.0161], ["O", 0.5346, 0.2545, 0.8801], ["O", 0.9663, 0.5793, 0.5334], ["Nb", 0.9736, 0.0056, 0.5123], ["O", 0.7682, 0.6395, 0.3742], ["O", 0.1461, 0.0549, 0.1062], ["O", 0.4425, 0.4754, 0.6619], ["Nb", 0.438, 0.8853, 0.9668], ["Nb", 0.4795, 0.2086, 0.4632], ["Ba", 0.7369, 0.1025, 0.3603], ["O", 0.72, 0.295, 0.2622], ["O", 0.3853, 0.3257, 0.5308], ["O", 0.1712, 0.1943, 0.6387], ["O", 0.8288, 0.5978, 0.9518], ["Nb", 0.5772, 0.3713, 0.2144]]}, "structure_after_r2scan": {"lattice_angstrom": [[11.733, 0.474, 0.036], [0.474, 11.688, 0.364], [0.036, 0.364, 11.463]], "sites_fractional": [["Nb", 0.0945, 0.3573, 0.2606], ["O", 0.091, 0.0315, 0.8688], ["Nb", 0.3044, 0.4191, 0.4949], ["O", 0.5047, 0.0623, 0.4185], ["O", 0.4772, 0.4218, 0.0926], ["O", 0.899, 0.181, 0.183], ["Ba", 0.2991, 0.5984, 0.0831], ["Ba", 0.0782, 0.5707, 0.7151], ["Nb", 0.0206, 0.0711, 0.2017], ["Nb", 0.3263, 0.722, 0.3646], ["Nb", 0.6341, 0.4402, 0.4709], ["Nb", 0.8219, 0.9407, 0.0179], ["Nb", 0.2753, 0.8207, 0.6406], ["O", 0.3081, 0.0838, 0.779], ["O", 0.9903, 0.3731, 0.1141], ["O", 0.9841, 0.4053, 0.6032], ["O", 0.4343, 0.7605, 0.5407], ["O", 0.3161, 0.6712, 0.7095], ["Ba", 0.3289, 0.0884, 0.2455], ["O", 0.894, 0.673, 0.1673], ["O", 0.3268, 0.573, 0.4579], ["O", 0.4779, 0.7102, 0.0006], ["O", 0.2439, 0.431, 0.6349], ["O", 0.7557, 0.4892, 0.1157], ["O", 0.5766, 0.9222, 0.6172], ["O", 0.4056, 0.8584, 0.7851], ["Nb", 0.4803, 0.6208, 0.6767], ["O", 0.575, 0.5693, 0.5476], ["O", 0.3733, 0.1169, 0.0008], ["Nb", 0.113, 0.4, 0.9758], ["O", 0.8777, 0.9052, 0.4699], ["O", 0.1148, 0.1994, 0.2706], ["O", 0.7534, 0.8093, 0.0247], ["O", 0.4352, 0.6734, 0.2653], ["O", 0.8862, 0.1479, 0.4489], ["Nb", 0.2251, 0.1248, 0.6241], ["O", 0.9465, 0.7858, 0.7275], ["O", 0.5049, 0.9319, 0.0891], ["O", 0.7638, 0.3884, 0.5691], ["O", 0.9591, 0.419, 0.342], ["Nb", 0.8932, 0.4671, 0.4862], ["O", 0.7031, 0.0463, 0.0638], ["O", 0.5585, 0.4549, 0.3174], ["O", 0.3103, 0.2272, 0.5267], ["Ba", 0.3747, 0.3099, 0.8151], ["O", 0.0481, 0.9855, 0.3401], ["O", 0.2044, 0.7848, 0.5079], ["Ba", 0.6457, 0.5171, 0.9184], ["O", 0.2058, 0.7134, 0.2685], ["O", 0.1852, 0.4036, 0.3852], ["Nb", 0.5401, 0.1059, 0.0203], ["O", 0.854, 0.9996, 0.8658], ["O", 0.5413, 0.9889, 0.8722], ["O", 0.9757, 0.8276, 0.9573], ["O", 0.6265, 0.8388, 0.3934], ["O", 0.5897, 0.6865, 0.7499], ["O", 0.3753, 0.8852, 0.3528], ["Nb", 0.2169, 0.074, 0.9434], ["O", 0.4966, 0.147, 0.6481], ["O", 0.4185, 0.2824, 0.3357], ["O", 0.7969, 0.3203, 0.9613], ["O", 0.1956, 0.408, 0.1462], ["Nb", 0.9277, 0.6738, 0.01], ["O", 0.1721, 0.2359, 0.9544], ["Nb", 0.8241, 0.3448, 0.1098], ["Nb", 0.4979, 0.8952, 0.4622], ["Nb", 0.4733, 0.9933, 0.7222], ["O", 0.2895, 0.9086, 0.984], ["Ba", 0.7604, 0.7634, 0.6116], ["O", 0.9507, 0.022, 0.6685], ["O", 0.3508, 0.9691, 0.5925], ["Ba", 0.6563, 0.6734, 0.214], ["O", 0.9205, 0.9547, 0.1517], ["Ba", 0.9976, 0.7585, 0.3336], ["O", 0.1351, 0.0461, 0.53], ["Ba", 0.9093, 0.2466, 0.7555], ["O", 0.2348, 0.4638, 0.9051], ["O", 0.0105, 0.4072, 0.8592], ["Nb", 0.9927, 0.9088, 0.7962], ["O", 0.5217, 0.1686, 0.1695], ["O", 0.6315, 0.2571, 0.4452], ["O", 0.152, 0.8649, 0.7349], ["O", 0.0647, 0.5805, 0.0015], ["O", 0.5652, 0.2223, 0.9191], ["O", 0.9177, 0.6181, 0.5106], ["Nb", 0.9686, 0.0223, 0.5004], ["O", 0.7418, 0.5259, 0.3921], ["O", 0.1473, 0.048, 0.1028], ["O", 0.4852, 0.4879, 0.7665], ["Nb", 0.4441, 0.8622, 0.9651], ["Nb", 0.4892, 0.2111, 0.488], ["Ba", 0.724, 0.0776, 0.3061], ["O", 0.693, 0.2877, 0.2023], ["O", 0.4684, 0.3763, 0.5368], ["O", 0.1245, 0.2168, 0.692], ["O", 0.8377, 0.6165, 0.9048], ["Nb", 0.5331, 0.3364, 0.2173]]}, "run_times": ["r²SCAN and HSE06 on the channel's crystal in our DFT code (8 atoms): 44 s on 16 vCPUs (Intel Xeon).", "melt and quench of the insulator on the channel with PET-MAD, 10 runs (226 atoms): 561 to 2,130 s each on 16 vCPUs (AMD EPYC, Intel Xeon).", "r²SCAN relaxation of the stack in our DFT code, 10 runs (226 atoms): 341 to 716 s each on 16 vCPUs (AMD EPYC, Intel Xeon).", "melt, quench and vibrations of the glass with PET-MAD, on its energy's gradient, 6 runs (97 atoms): 2,370 to 2,499 s each on 4 vCPUs (AMD EPYC).", "r²SCAN relaxation of the glass in our DFT code, 6 runs (97 atoms): 139 to 455 s each on 16 vCPUs (AMD EPYC).", "levels of the glass in our DFT code, once with HSE06 and twice with dielectric-dependent PBE0, 6 runs (97 atoms): 249 to 489 s each on 16 vCPUs (AMD EPYC)."]}